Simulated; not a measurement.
{"formula": "InAl4S7", "space_group": "Pmn2_1", "property": "refractive index and optical absorption", "method": {"name": "r²SCAN by independent particles, moved to HSE06's gap, without excitons, local fields, phonons or spin–orbit coupling", "program": "dft", "known_error": "We have no test on magnets, and in our tests on 54 other crystals with direct gaps over 1.2 eV, it missed the refractive index measured below the gap by 3% on average."}, "notes": ["In a magnet one shift for all transitions is crude, and those within an ion's own shell, which colour many such crystals, are missing.", "Spin–orbit coupling, which is left out, may change the gap and this spectrum.", "The onsets share the error of HSE06's gap. We have no test on such magnets, and in our tests on 44 magnetic insulators of 3d metals HSE06 missed the measured gap by 0.7 eV on average.", "The remaining notes are on the crystal's structure and ground state.", "r²SCAN can choose the wrong magnetic order, or give one to a crystal that really has none."], "caution": "Some of these results are doubtful; see the notes after them.", "structure": {"cell": {"a": 15.118, "b": 6.391, "c": 6.035}, "sites": [["In", "2a", 0, 0.0629, 0], ["Al", "4b", 0.1238, 0.3432, 0.4881], ["Al", "4b", 0.2446, 0.8214, 0.496], ["S", "2a", 0, 0.16, 0.5776], ["S", "4b", 0.1233, 0.6673, 0.6066], ["S", "4b", 0.126, 0.3202, 0.1105], ["S", "4b", 0.2448, 0.1621, 0.6153]], "relaxed_in": "r²SCAN", "starting_structure": "a calculated one from the Alexandria database"}, "values": {"refractive_index_at_long_wavelengths": 2.22, "electronic_permittivity": 4.94, "refractive_index_at_589_nm": 2.38, "refractive_index_at_589_nm_by_polarisation": {"along a": 2.4, "along b": 2.27, "along c": 2.49}, "birefringence_at_long_wavelengths": 0.07, "birefringence_at_589_nm": 0.224, "abbe_number": null, "onset_of_direct_absorption_at_1_per_μm_eV": 1.44, "onset_above_band_gap_eV": 0.03, "onset_of_direct_absorption_at_10_per_μm_eV": 2.77, "direct_absorption_at_589_nm_per_μm": 4.1, "efficiency_of_an_ideal_solar_cell_0.5_μm_thick_by_direct_absorption_percent": 17.3}, "ground_state": {"method": "r²SCAN", "program": "dft", "energy_above_hull_meV_per_atom": 69, "magnetic_order": "antiferromagnetic"}, "notes_on_the_results": {"notes": ["Every transition is moved up by 0.39 eV, which makes the least direct gap 1.44 eV, as in HSE06. The band gap in HSE06 is 1.41 eV, and without phonons nothing is absorbed between the two.", "The transition across r²SCAN's least direct gap is weak: its Kane energy 2|p|²/m is 0.09 eV, as a mean over polarisations (0.00 along a, 0.20 along b and 0.07 along c). That is summed over the 2 transitions within about 0.03 eV of the lowest. The first transition at that point whose mean Kane energy is 1 eV or more lies 2.94 eV higher.", "The polarisations' onsets lie close together: their spread, from where one reaches 1 per μm to where all do, is 0.02 eV.", "Up to 8 eV, the mean ε₂, smoothed by 0.1 eV, has peaks of 0.77 at 2.2 eV, 1.6 at 2.9 eV, 1.7 at 4.2 eV and 8.4 at 7.4 eV.", "Light of 589 nm lies above the direct gap, so the index there is the real part of a complex one, which we haven't tested and which can change fast with the wavelength. The mean index rises by 0.0446 from 656 to 486 nm, for an Abbe number of 30.8, which doesn't count, since the crystal absorbs at or near those wavelengths.", "Sunlight (AM1.5G) offers 32.5 mA/cm² above the band gap of 1.41 eV, of which a film 500 nm thick on a mirror, with no reflection at its front, absorbs 17.1. With only the radiative loss of a perfect absorber with that gap, a film's efficiency would be 17.3%.", "The remaining notes are on the crystal's structure and ground state.", "Where a spin is spread over several atoms, as here, the gap in r²SCAN was typically about half of HSE06's in our tests."]}, "run_times": {"this_property": ["HSE06 single point with band energies (48 atoms, 4 k-points, bands at 7 k-points, spin-polarised): 98 s on 32 vCPUs (AMD EPYC).", "r²SCAN single point with independent-particle optics (48 atoms, 40 k-points, 20-point k-mesh for the optics, 346 bands, k·p interpolation between the k-points, spin-polarised): 3.7 min on 16 vCPUs (AMD EPYC).", "r²SCAN single point with independent-particle optics (48 atoms, 40 k-points, 1 k-point for the optics, 70 empty bands, spin-polarised): 87 s on 16 vCPUs (AMD EPYC).", "Together these used 2.3 vCPU-hours."]}}